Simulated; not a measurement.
{"formula": "FeV2O4", "space_group": "I4_1/a", "property": "quasiparticle band gap", "method": {"name": "G₀W₀ from HSE06, without phonons or spin–orbit coupling, but for the values that name the coupling", "program": "VASP 6.6.1", "known_error": "In our tests on 15 magnetic insulators of 3d metals, G₀W₀ from HSE06 was within 0.45 eV of the measured gap, mostly an optical one, in five of divalent manganese, and 0.8 to 1.8 eV too wide in the others, but in one more, which r²SCAN leaves nearly without a gap, it was 1.1 eV too narrow."}, "notes": ["The least direct gap is taken within one spin.", "HSE06 can hold up moments and open a false gap in a compound that is really a metal, as many with one d electron or a mixed valence are.", "VASP gives the quasiparticle levels, in the ground state's magnetic order, and our own scripts extrapolate them in k-points and basis and interpolate them between k-points.", "Coordinates of k are in the reciprocal axes of the conventional cell.", "The remaining notes are on the crystal's structure and ground state.", "A non-collinear magnetic order, of which none was calculated, may be lower.", "r²SCAN+U can choose the wrong magnetic order, or give one to a crystal that really has none.", "With a U, an order of the d orbitals can distort a crystal far more than it really does."], "caution": "Some of these results are doubtful; see the notes after them.", "values": {"band_gap_eV": 2.21, "gap_type": "indirect, but nearly direct", "valence_top_at": "near k = (0.14, 0.14, 1)", "conduction_bottom_at": "near k = (0, 0, 0.57)", "least_direct_gap_eV": 2.27, "least_direct_gap_at": "near k = (0.1, 0.1, 0.86)", "numerical_error_eV": 0.15, "band_gap_with_spin_orbit_eV": 2.21, "band_gap_in_HSE06_eV": 2.18, "distance_between_the_two_spins'_valence_tops_eV": 2.06, "distance_between_the_two_spins'_conduction_bottoms_eV": 0.25, "quasiparticle_weight_at_valence_top": 0.72, "quasiparticle_weight_at_conduction_bottom": 0.73}, "structure": {"origin_choice": 2, "cell": {"a": 5.997, "c": 8.474}, "sites": [["Fe", "4a", 0, 0.25, 0.125], ["V", "8d", 0, 0, 0.5], ["O", "16f", 0.0079, 0.0209, 0.7363]], "relaxed_in": "r²SCAN+U (U = 2.5 eV on Fe and 1 eV on V)", "starting_structure": "a measured one from the Crystallography Open Database"}, "ground_state": {"method": "r²SCAN+U", "program": "our DFT code", "energy_above_hull_meV_per_atom": 0, "band_gap_eV": 1.05, "magnetic_order": "ferrimagnetic"}, "notes_on_the_results": {"notes": ["The d orbitals of Fe and V are filled as in the ground state, but neither HSE06 nor G₀W₀ has a U.", "Both edges belong to the spin of the negative moments.", "Other k-points, in another valley or along a flat band, lie so near an edge in energy that whether the gap is direct is too close to tell.", "The valence top of the spin of the negative moments lies 2.06 eV above the other spin's, and the conduction bottom of the spin of the negative moments lies 0.25 eV below the other spin's. The two bottoms lie 0.52 eV apart in r²SCAN+U and 0.24 eV apart in HSE06.", "By their charge within the atoms' spheres, at the nearest k-points that were calculated, the states at the top are 77% Fe d, and those at the bottom 73% V d. Those at the other spin's bottom are 68% V d. In these runs HSE06's own gap is 2.18 eV. The electrons' permittivity ε∞, in the RPA on HSE06's orbitals, is 4.3 on the finest mesh. The quasiparticles' weights Z are 0.72 at the top and 0.73 at the bottom.", "Convergence: meshes of 4 and 8 k-points, with the screening and the empty bands cut off at 100 eV, put the two edge states 2.35 eV apart. Extrapolating the mesh changes that by −0.03 eV, and extrapolating the basis by −0.11 eV. These steps are numerical, and only their sum is G₀W₀'s gap. The basis's effect was found by G₀W₀ from r²SCAN+U on a coarse mesh, with cutoffs of up to 360 eV, and carried to these states by a fit on their orbitals. The gap's numerical error is about ±0.15 eV, mostly from the basis. The error of the conduction bottoms' distance is about ±0.13 eV.", "With spin–orbit coupling and the spins along c, the gap is 2.21 eV and the two spins' conduction bottoms lie 0.25 eV apart. The shifts are those of like states in self-consistent r²SCAN+U, at the edges' k-points and others near them in energy. That run has a U of 4 eV, starts from the collinear filling of the d orbitals, and tries no other.", "The remaining notes are on the crystal's structure and ground state.", "The crystal's structure is within 0.1 Å of space group Fd-3m.", "The crystal's relaxation began in space group Fd-3m with 14 atoms in the primitive cell, and didn't keep that symmetry.", "The lowest calculated mixture of competing phases rests on the fitted energy of Fe, with which that metal's compounds are usually off by 0.1 eV for each of its atoms, and seldom by over 0.3. Alloys and other metal-rich compounds of Fe are left out in r²SCAN+U, and one of them might lower the mixture."]}, "run_times": {"this_property": ["Our DFT code, r²SCAN+U single point with band energies (14 atoms, 7×7×7 k-mesh, bands at 1 k-point, spin-polarised): 23 s on 16 vCPUs (AMD EPYC)."]}}